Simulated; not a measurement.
{"formula": "MgAg4Al3", "space_group": "C2/m", "property": "relaxed structure and formation energy", "method": {"name": "r²SCAN", "program": "dft", "known_error": "On alloys and other crystals with few anions or none in our tests, it missed measured formation enthalpies by 0.05 eV per atom and volumes by 1.5% on average. Its competing phases and elements may have used any of our builds. Put on one zero, their energies agreed within 0.13 meV per atom in nine of ten, but about one magnetic run in fifty ended in another state."}, "notes": ["A learned potential took the relaxation's first steps, and DFT finished it. No distortion of lower symmetry was looked for, except any that an order of spins or orbitals brings, so the crystal may be unstable against one.", "The hull is built from a list of measured and predicted phases of these elements, in the same method. Most of those were relaxed by a learned potential and then loosely by DFT, which in a few left the potential's cell as it was.", "In our tests the cohesive energies of 22 transition metals missed by 0.4 eV per atom on average, and a compound carries its elements' errors in proportion.", "The states at the Fermi level are averaged over about 0.1 eV.", "A label such as Ag1 counts that element's sites, in the structure's order.", "The formation energy is relative to hcp Mg, fcc Ag and fcc Al.", "Our list of phases has no other structure of this formula, so none was compared."], "values": {"formation_energy_eV_per_atom": -0.062, "energy_above_hull_meV_per_atom": 39, "cohesive_energy_eV_per_atom": 3.06, "band_gap_eV": 0.0, "states_at_fermi_level_per_eV_per_atom": 0.18, "unenhanced_sommerfeld_coefficient_mJ_per_K2_per_mol_of_atoms": 0.42, "density_g_per_cm3": 6.61, "volume_Å3_per_atom": 16.85, "magnetic_order": "none", "dimensions_of_bonding": 3, "is_polar": false, "nearest_neighbours_Å": {"Ag–Al": 2.67, "Mg–Ag": 2.75}, "neighbours": {"Mg": "8 Ag (2 at 2.75, 4 at 2.80 and 2 at 3.07 Å) and 2 Al at 3.05 Å", "Ag1": "6 Al at 2.72 to 3.01 Å, 2 Mg at 2.75 and 3.07 Å and 4 Ag (1 at 2.87, 2 at 2.99 and 1 at 3.01 Å) [distorted anticuboctahedron]", "Ag2": "6 Al (5 at 2.67 to 2.90 and 1 at 3.27 Å), 2 Mg at 2.80 Å and 4 Ag (1 at 2.87, 2 at 2.99 and 1 at 3.29 Å) [distorted anticuboctahedron]", "Al1": "8 Ag (2 at 2.67, 4 at 2.72 and 2 at 3.27 Å) and 2 Al at 2.97 Å", "Al2": "8 Ag at 2.75 to 3.01 Å, 3 Al (2 at 2.88 and 1 at 2.97 Å) and 1 Mg at 3.05 Å [anticuboctahedron]"}, "lowest_mixture_of_other_formulas": [{"formula": "AgAl", "space_group": "Pmmn", "share_of_atoms": 0.5, "formation_energy_eV_per_atom": -0.043, "structure_is_from": "Alexandria"}, {"formula": "MgAg2Al", "space_group": "Fm-3m", "share_of_atoms": 0.5, "formation_energy_eV_per_atom": -0.158, "structure_is_from": "the Materials Project"}], "energy_above_that_mixture_meV_per_atom": 39}, "structure": {"cell": {"a": 12.814, "b": 4.53, "c": 4.987, "beta": 111.35}, "sites": [["Mg", "2a", 0, 0, 0], ["Ag", "4i", 0.1253, 0, 0.58], ["Ag", "4i", 0.3657, 0, 0.8023], ["Al", "2d", 0, 0.5, 0.5], ["Al", "4i", 0.2543, 0, 0.182]], "relaxed_in": "r²SCAN", "before_relaxation": {"source": "a calculated one from the Alexandria database", "space_group": "C2/m", "cell": {"a": 12.842, "b": 4.743, "c": 4.869, "beta": 111.31}, "sites": [["Mg", "2a", 0, 0, 0], ["Ag", "4i", 0.126, 0, 0.5903], ["Ag", "4i", 0.3704, 0, 0.8215], ["Al", "2d", 0, 0.5, 0.5], ["Al", "4i", 0.2531, 0, 0.1974]]}}, "notes_on_the_results": {"notes": ["No lower state came from starting with parallel spins."]}, "run_times": {"relaxation_and_ground_state": ["The learned potential PET-MAD, first guess at the structure, which DFT may not use (8 atoms): 13 s on 4 vCPUs (AMD EPYC).", "r²SCAN single point, 4 runs (8 atoms): from 6 s (243 k-points, light settings) to 15 s (243 k-points, spin-polarised, light settings) on 4 vCPUs (AMD EPYC), summing to 42 s.", "r²SCAN single point (8 atoms, 768 k-points): 8 s on 16 vCPUs (AMD EPYC).", "r²SCAN relaxation, 2 runs (8 atoms, 6 steps): 10 s (288 k-points) and 18 s (768 k-points) on 16 vCPUs (AMD EPYC).", "r²SCAN single point with band energies (8 atoms, 320 k-points, bands at 465 k-points): 11 s on 16 vCPUs (AMD EPYC).", "Together these used 16 vCPU-minutes."]}}